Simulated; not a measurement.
{"formula": "CrSnMoO6", "space_group": "P4_2nm", "property": "magnetic ground state among collinear orders", "method": {"name": "r²SCAN+U (U = 1 eV on Cr and 2.7 eV on Mo)", "program": "dft", "known_error": "On oxides and halides with a U in our tests, it told rightly whether a magnet has a net moment or is an antiferromagnet in 158 of 184, missed measured ordered moments by 0.3 μB on average, and gave an order to 10 of 11 that really have none. Its competing phases and elements may have used one too. Put on one zero, their energies agreed within 0.13 meV per atom in nine of ten, but about one magnetic run in fifty ended in another state."}, "notes": ["The moments are spins alone, and a site's is that within a sphere whose radius is about 0.4 of its atom's shortest bond. That holds only a third to three quarters of a 4d or 5d ion's spin.", "The values with spin–orbit coupling rest on a further run, with no atom moved and the spins started along c. All the others leave it out.", "The gap in r²SCAN+U may be too narrow, but a U on Mo or W can also open a gap in a crystal that is really a metal."], "caution": "Some of these results are doubtful; see the notes after them.", "values": {"magnetic_order": "ferromagnetic", "kind_of_order_is_decided_in_this_method": true, "net_moment_μB_per_formula_unit": 4.0, "magnetisation_T": 0.47, "site_moments_μB": {"Cr": 2.43, "Mo": 0.64}, "with_spin_orbit": {"sizes_of_spin_moments_μB": {"Cr": 2.43, "Mo": 0.63}, "net_spin_moment_μB_per_formula_unit": 4.0}, "without_it_on_the_same_k_points": {"sizes_of_spin_moments_μB": {"Cr": 2.43, "Mo": 0.64}, "net_spin_moment_μB_per_formula_unit": 4.0}, "list_of_orders": [{"order": "parallel spins", "energy_meV_per_magnetic_atom": 0}, {"order": "spins opposed in none of the Cr–Mo pairs at 3.12 Å, half at 3.62 Å and all of the Cr–Cr pairs at 4.62 Å", "energy_meV_per_magnetic_atom": 1.7}, {"order": "spins opposed in half of the Cr–Mo pairs at 3.12 Å, none at 3.62 Å and none of the Cr–Cr pairs at 4.62 Å", "energy_meV_per_magnetic_atom": 6.0}, {"order": "spins opposed in all of the Cr–Mo pairs at 3.12 Å, none at 3.62 Å and none of the Cr–Cr pairs at 4.62 Å", "energy_meV_per_magnetic_atom": 12.1}, {"order": "Cr opposed to Mo (spins opposed in all of the Cr–Mo pairs at 3.12 Å, all at 3.62 Å and none of the Cr–Cr pairs at 4.62 Å)", "energy_meV_per_magnetic_atom": 40}]}, "structure": {"cell": {"a": 4.62, "c": 9.352}, "sites": [["Cr", "2a", 0, 0, 0], ["Sn", "2a", 0, 0, 0.3334], ["Mo", "2a", 0, 0, 0.6665], ["O", "4c", 0.1878, 0.1878, 0.8334], ["O", "4c", 0.1976, 0.1976, 0.5047], ["O", "4c", 0.2024, 0.2024, 0.1626]], "relaxed_in": "r²SCAN+U (U = 1 eV on Cr and 2.7 eV on Mo)", "starting_structure": "a calculated one from the Alexandria database"}, "ground_state": {"method": "r²SCAN+U", "program": "dft", "energy_above_hull_meV_per_atom": 15}, "notes_on_the_results": {"notes": ["By their coarse meshes of k-points, the list's energies can be several meV off.", "This is the lowest state found from 15 collinear starts. The list's distances and energies, per Cr or Mo atom, are from rougher runs with fewer k-points, on the structure relaxed from parallel spins. With the two compared states relaxed and with the full k-points, the best other state lies 1.6 meV per Cr or Mo atom higher. The best other state turns over less often than the simplest orders do, as with two layers up and two down. Against parallel spins, one of the simplest lies at +10.2 meV per Cr or Mo atom with the full k-points, and any that had only a rougher run may lie lower. The gap depends on the magnetic order: on the k-points of the final runs in r²SCAN+U, an order with opposed spins at +1.6 meV per Cr or Mo atom has a gap about 0.4 eV wider than the given order's. The list leaves out further states, from +9.9 up.", "The electrons with a U may settle in several states, and this is the lowest that a search found in this cell."]}}